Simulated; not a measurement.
{"formula": "Sr2InTaO6", "space_group": "P2_1/c", "property": "vacancy", "of": {"defect": "Ta vacancy", "charge": 0}, "method": {"name": "r²SCAN supercell, relaxed in a fixed cell", "program": "dft", "known_error": "In 25 pure metals the vacancy's energy was 0.3 eV from the measured one on average and up to 1.1 eV off, and five vacancies other than O's in compounds with a gap were 0.2 to 1.1 eV too low; no alloy or metallic compound was checked, and of magnetic compounds only two oxides, whose O vacancies were 0.3 and 0.9 eV too high."}, "notes": ["It is in a supercell of 80 atoms that repeats every 11.5 Å.", "In the compound the chemical potential of Ta is at most its element's, and wherever it is lower, the vacancy costs less by as much.", "Only the neutral defect was calculated, though in a crystal with a gap a charged one may cost less.", "The values leave out spin–orbit coupling.", "The remaining notes are on the crystal's structure and ground state.", "In a wide-gap oxide of Ti, V, Nb, Ta, Mo or W, the gap in r²SCAN is typically 0 to 15% below the measured edge of absorption, by our tests."], "caution": "Some of these results are doubtful; see the notes after them.", "structure": {"cell": {"a": 5.735, "b": 5.766, "c": 9.933, "beta": 125.19}, "sites": [["Sr", "4e", 0.2555, 0.0292, 0.7496], ["In", "2a", 0, 0, 0], ["Ta", "2d", 0.5, 0, 0.5], ["O", "4e", 0.1913, 0.0158, 0.2606], ["O", "4e", 0.2623, 0.7064, 0.0352], ["O", "4e", 0.3327, 0.2264, 0.0375]], "relaxed_in": "r²SCAN", "starting_structure": "a measured one from the Crystallography Open Database"}, "values": {"formation_energy_with_its_atom_put_in_its_element_eV": 17.4, "the_same_with_no_atom_moved_eV": 19.88, "element_as": "bcc Ta (space group Im-3m)", "change_of_net_moment_muB": 1.0}, "ground_state": {"method": "r²SCAN", "program": "dft", "energy_above_hull_meV_per_atom": 0, "magnetic_order": "none"}, "notes_on_the_results": {"notes": ["Relaxing moves the nearest atoms: 6 O by between 0.82 Å inwards and 0.17 Å outwards. That counts only the distance from the site, and the whole move is up to 1.69 Å. The distances that shorten by 0.4 Å or more, to under 3.6 Å, are 3 Sr–Sr from 4.07 to 3.51 Å, 1 O–Sr from 3.17 to 2.51 Å, 2 O–O from 2.82 to 1.37 Å, 1 O–Sr from 3.37 to 2.70 Å, 1 O–Sr from 4.88 to 3.21 Å, 1 O–Sr from 4.66 to 3.58 Å and 5 more, which may include new bonds. One further Sr atom moves by 0.8 Å.", "The crystal's gap in r²SCAN is 4.79 eV, and the vacancy leaves 7.0 electrons in it, about 0.5 eV above the valence band (from 0.3 to 0.7 eV in this cell), and 1.0 empty states in it, about 1.0 eV above the valence band, and 2.0 empty states in it, about 4.0 eV above the valence band. Further empty levels lie down to about 0.3 eV under the conduction band, and further filled levels lie up to about 0.3 eV above the valence band.", "Many real oxides, nitrides and halides trap a hole on one or two anions beside a cation's vacancy, and a functional without exact exchange tends to spread it. So such a vacancy's empty levels may lie much deeper in the gap, and nothing here shows that it is a shallow acceptor.", "A learned potential (PET-OMat) gave DFT its first guess. It also pushed the atoms around this vacancy to look for other minima, and the lowest that it reached in that way led DFT to the form that counts. Such a search can miss a still lower one. Nine further starting structures for DFT had a new bond or two between the vacancy's anions, or one anion moved into the empty site. Those gave no clearly lower form. Also relaxed: the same site from a starting structure with bonded anions, 0.04 eV higher (its largest move is O's 1.58 Å, its shortest new contact is O–O at 1.35 Å and its highest filled level lies about 0.7 eV above the valence band); the same site from a starting structure with bonded anions, 0.07 eV higher (its largest move is O's 1.69 Å, its shortest new contact is O–O at 1.44 Å and its highest filled level lies about 0.8 eV above the valence band); the same site from a starting structure with an anion in the empty site, 0.12 eV higher (its largest move is O's 2.02 Å, its shortest new contact is O–O at 1.39 Å and its highest filled level lies about 0.7 eV above the valence band); the same site from a starting structure with bonded anions, 0.14 eV higher; the same site from a starting structure with bonded anions, 0.19 eV higher; the same site from a starting structure with bonded anions, 0.83 eV higher; the same site from the undistorted crystal, 1.54 eV higher."]}, "run_times": {"this_property": ["The learned potential PET-OMat, relaxations of a supercell with a vacancy (79 atoms, 1 defect position): 48 s on 16 vCPUs (Intel Xeon).", "r²SCAN relaxation in a fixed cell, 23 runs (6 k-points): from 29 s (79 atoms, 12 steps) to 3.5 min (79 atoms, spin-polarised, 13 steps) on 16 vCPUs, summing to 37 min.", "r²SCAN single point, 29 runs (79 atoms, spin-polarised): from 16 s (6 k-points) to 2.0 min (16 k-points) on 16 vCPUs, summing to 27 min.", "r²SCAN single point, 2 runs (20 atoms): 17 s (24 k-points) and 27 s (64 k-points) on 4 vCPUs (Intel Xeon).", "Together these used 17 vCPU-hours.", "Its runs, timed or not, include those on the perfect crystal, but not any shared ones behind its element's energy."]}}